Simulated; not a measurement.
{"formula": "LaMnInSe3", "space_group": "P2_1/m", "property": "relaxed structure and formation energy", "method": {"name": "r²SCAN+rVV10", "program": "dft"}, "notes": ["A learned potential took the relaxation's first steps, and DFT finished it. No distortion of lower symmetry was looked for, except any that an order of spins or orbitals brings, so the crystal may be unstable against one.", "The hull is built from a list of measured and predicted phases of these elements, in the same method. Most of those were relaxed by a learned potential and then loosely by DFT, which in a few left the potential's cell as it was.", "In our tests the cohesive energies of 22 transition metals missed by 0.4 eV per atom on average, and a compound carries its elements' errors in proportion.", "A label such as Se1 counts that element's sites, in the structure's order.", "Our list of phases has no other structure of this formula, so none was compared.", "Its gap is called direct or indirect in the zone of the magnetic cell, which is twice as large as the crystal's primitive cell and folds its bands.", "Without a U, the gap in r²SCAN+rVV10 of a compound with moments on an open d shell can be several times too narrow.", "r²SCAN+rVV10 can choose the wrong magnetic order, or give one to a crystal that really has none."], "values": {"formation_energy_eV_per_atom": -1.336, "energy_above_hull_meV_per_atom": 65, "cohesive_energy_eV_per_atom": 4.41, "band_gap_eV": 1.44, "gap_is_direct": false, "least_direct_gap_eV": 1.58, "density_g_per_cm3": 5.49, "volume_Å3_per_atom": 27.5, "magnetic_order": "antiferromagnetic", "kind_of_order_is_decided_in_this_method": true, "net_moment_μB_per_formula_unit": 0.0, "dimensions_of_bonding": 3, "is_polar": false, "nearest_neighbours_Å": {"Mn–Se": 2.49, "La–Se": 3.01, "In–Se": 3.05}, "neighbours": {"La": "7 Se at 3.01 to 3.25 Å", "Mn": "4 Se (1 at 2.49, 1 at 2.50 and 2 at 2.54 Å) and 2 Mn at 3.06 Å [MnSe₄ tetrahedron, angles 105 to 121°]", "In": "3 Se (2 at 3.05 and 1 at 3.18 Å) [distorted InSe₃ trigonal pyramid; 4 more Se at 3.67 to 3.76 Å]", "Se1": "1 Mn at 2.49 Å and 3 La (2 at 3.03 and 1 at 3.05 Å)", "Se2": "3 Mn (1 at 2.50 and 2 at 2.54 Å), 1 In at 3.18 Å and 1 La at 3.25 Å", "Se3": "3 La (1 at 3.01 and 2 at 3.04 Å) and 2 In at 3.05 Å"}, "shortest_distances_of_other_pairs_Å": {"La–Mn": 3.9, "Mn–In": 3.97}, "lowest_mixture_of_other_formulas": [{"formula": "La2Se3", "space_group": "Pnma", "share_of_atoms": 0.417, "formation_energy_eV_per_atom": -2.356, "structure_is_by_analogy": true}, {"formula": "MnSe", "space_group": "P6_3/mmc", "share_of_atoms": 0.333, "formation_energy_eV_per_atom": -0.93, "structure_is_from": "the Materials Project"}, {"formula": "InSe", "space_group": "R3m", "share_of_atoms": 0.167, "formation_energy_eV_per_atom": -0.654, "structure_is_from": "the Materials Project"}, {"formula": "In", "share_of_atoms": 0.083}], "energy_above_that_mixture_meV_per_atom": 65}, "structure": {"cell": {"a": 7.703, "b": 4.303, "c": 10.057, "beta": 98.19}, "sites": [["La", "2e", 0.2364, 0.25, 0.4151], ["Mn", "2e", 0.9668, 0.25, 0.8909], ["In", "2e", 0.6178, 0.25, 0.1665], ["Se", "2e", 0.0385, 0.25, 0.6571], ["Se", "2e", 0.2034, 0.25, 0.0892], ["Se", "2e", 0.5145, 0.25, 0.6577]], "relaxed_in": "r²SCAN+rVV10", "before_relaxation": {"source": "a calculated one from the Open Quantum Materials Database", "space_group": "P2_1/m", "cell": {"a": 7.646, "b": 4.402, "c": 10.009, "beta": 98.02}, "sites": [["La", "2e", 0.2432, 0.25, 0.412], ["Mn", "2e", 0.9477, 0.25, 0.8838], ["In", "2e", 0.649, 0.25, 0.1683], ["Se", "2e", 0.0327, 0.25, 0.6542], ["Se", "2e", 0.2107, 0.25, 0.0805], ["Se", "2e", 0.5137, 0.25, 0.6594]]}}, "notes_on_the_results": {"notes": ["Through its 7 Se, La shares a face with 1 In, edges with 6 La and 2 Mn, and corners with 2 Mn and 4 In. Through its 4 Se, Mn shares edges with 2 La and 2 Mn, and corners with 2 La, 2 Mn (Mn–Se–Mn 116°) and 3 In. Through its 3 Se, In shares a face with 1 La, and corners with 4 La, 3 Mn and 2 In (In–Se–In 90°).", "The formation energy is relative to double hcp La, antiferromagnetic δ-Mn (lower in r²SCAN+rVV10 than its usual form), fcc In and trigonal Se."], "on_the_method": {"known_error": "On compounds with a large volume per atom in our tests, it missed measured formation enthalpies by 0.06 eV per atom and volumes by 1.7% on average. Its competing phases and elements may have used any of our builds. Put on one zero, their energies agreed within 0.13 meV per atom in nine of ten, but about one magnetic run in fifty ended in another state."}}, "run_times": {"relaxation_and_ground_state": ["The learned potential PET-OMat, first guess at the structure, which DFT may not use (12 atoms): 8 s on 4 vCPUs (AMD EPYC).", "r²SCAN+rVV10 single point, 7 runs (12 atoms, spin-polarised): from 15 s to 21 s (both of those: 30 k-points, light settings) on 4 vCPUs, summing to 2.0 min.", "r²SCAN+rVV10 single point, 10 runs (spin-polarised): from 9 s (24 atoms, 16 k-points, light settings) to 27 s (24 atoms, 60 k-points) on 16 vCPUs (AMD EPYC), summing to 2.0 min.", "r²SCAN+rVV10 relaxation, 2 runs (spin-polarised): 24 s (12 atoms, 30 k-points, 9 steps) and 27 s (24 atoms, 16 k-points, 7 steps) on 16 vCPUs (AMD EPYC).", "r²SCAN+rVV10 single point with band energies, 3 runs (24 atoms, 60 k-points, spin-polarised): from 38 s (bands at 20 k-points) to 63 s (bands at 57 k-points) on 16 vCPUs (AMD EPYC), summing to 2.5 min.", "Together these used 96 vCPU-minutes."]}}